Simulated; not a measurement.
{"step": "Ru(C2H5)F4* → Ru(C2H4)F4* + H*", "face": "RuAl(100)", "about": "Part of a network of reactions for the thermal atomic layer deposition of RuAl on itself. The slab was cut from the crystal at rev-vdW-DF2's lattice (a = 2.993 Å), and is 8.8 Å thick, with its lowest 57% of atoms held and Al outermost. In rev-vdW-DF2 it had the lowest surface energy of 8 endings of 5 low-index faces that aren't polar, each in its smallest cell, at chemical potentials midway between those of the film's equilibria with its two neighbouring solids. In rev-vdW-DF2's tests of this slab with Cl, CO and an adatom, a finer k-mesh than the energies' moved an energy of adsorption by up to 0.02 eV (0.9%), a wider cell (where the site was the same) by 0.02 eV (0.9%), and more held layers by 0.02 eV (1.2%), where the percentages are of those energies' mean size.", "method": "Plane-wave PAW DFT in our DFT code. rev-vdW-DF2 made the structures and vibrations, from starts that learned potentials proposed, and r²SCAN+rVV10, optB88-vdW and RPBE are single points on those structures. optB88-vdW is close kin to rev-vdW-DF2, so their agreement shows little, and RPBE has no dispersion, so it binds large fragments too weakly. A star marks what is adsorbed. Each fragment is alone in its cell on a clean face, where a film that grows is crowded and rough. Energies are electronic, with no zero-point energy unless they say so. The slab is Al48Ru36, with its lowest 48 atoms held, in a cell of 1.07 nm² by 27.5 Å, with a dipole correction. Its k-mesh is 2×2 shifted for structures and 3×3 for energies, which are extrapolated from a Gaussian smearing of 0.2 eV. Each energy had a search for lower electronic states. rev-vdW-DF2's also tested for a magnet, and the other methods have spin only where it found one. Wavenumbers are with the slab held still, so by the reduced mass the stretch of a bond to one of its atoms is too low, by up to about half where that atom is much the lighter. Reactants and products are each at their lowest found, and apart, from runs that aren't among those timed here. Atoms count as bonded within 1.22 times the sum of their covalent radii plus 0.1 Å, and hollows of different stacking aren't told apart.", "search": "The learned potential PET-MAD began 18 scans and 40 guesses with the bonds half made, and refined the lowest, which it also tried at 24 other places. Another learned potential climbed from 32 copies of the lowest tops. DFT tried 3 of the lowest paths, and a lower one may exist. Moves between sites and conformers are taken to be faster than the step. One calculator jumped between all these structures, which is the likely cause of any warning on its trajectory's energy.", "known_errors": ["Against 15 barriers of small molecules on Ru, Rh, Ir and NiAl, derived from measurements (three are those of functionals that match molecular beams, one of them RPBE), the mean absolute error was 0.41 eV (46% of the mean size) in rev-vdW-DF2, 0.50 (55%) in r²SCAN+rVV10, 0.35 (39%) in optB88-vdW and 0.16 (18%) in RPBE. On average rev-vdW-DF2 put the 7 from the gas 0.56 eV (77%) too low, the 5 splittings on the surface 0.29 eV (31%) too low and the 3 recombinations 0.28 eV (22%) too high. In rev-vdW-DF2, 29 differences between them of over 0.2 eV (0.87 on average) were 58% off, and 86% had the right sign. So rev-vdW-DF2 missed our pass mark (0.2 eV and 25%, with differences under 50% off and 85% right in sign). RPBE met it. Trends between faces are barely tested. No measured case had a halogen, a precursor or a large ligand, or was on Mo or a silicide.", "In all 26 whole reactions that were checked against tabulated enthalpies (of metal halides, carbonyls and RuO₄), all four methods put the way from the gaseous precursor to the film too far uphill, by a mean 1.6 to 1.9 eV a molecule (47% to 57% of the mean size). Their spread doesn't show this error, and how it's shared among the steps is unknown.", "A random 162 steps were searched again on PET-MAD alone, about three times as hard and from another seed. In rev-vdW-DF2 its top was over 0.1 eV lower (about 14% of a typical barrier) in 24, and that much higher in 11. Only 10 of the lower ones were converged saddles that lead to the products, and those were at most 0.5 eV lower.", "As a test of the program alone, VASP made r²SCAN+rVV10 single points on the same structures for 1099 steps of smaller fragments without spin. Its barriers differed from our DFT code's by a mean 0.004 eV (0.6% of their mean size), and by at most 0.03."], "outcome": "The top is a saddle that was converged on DFT's forces, with a negative curvature along its mode. DFT relaxations from its two sides gave the structures before and after it. Those could stop at 0.05 eV/Å, so either may be a shelf and no true minimum.", "top_above_the_reactants_eV": {"rev-vdW-DF2": 2.15, "r²SCAN+rVV10": 2.31, "optB88-vdW": 2.31, "RPBE": 2.47, "range": "0.32 eV, 14% of their mean size (0.16 eV without RPBE)"}, "reaction_energy_eV": {"rev-vdW-DF2": 0.0, "r²SCAN+rVV10": 0.04, "optB88-vdW": -0.05, "RPBE": 0.13, "range": "0.18 eV, of values near zero (0.09 eV without RPBE)", "signs": "differ"}, "rates": {"about": "By transition-state theory, at kT/h over the highest in free energy of the top and the two sides, with no tunnelling, diffusion or count of equivalent paths. Where two fragments meet, a constant is per site, and is to be multiplied by both coverages. The adsorbate's atoms vibrate harmonically on a rigid slab, with imaginary modes and those under 50 cm⁻¹ raised to that, which understates the entropy of what is loosely bound.", "°C": [200, 300, 400], "forward": {"rev-vdW-DF2_zero_point_change_to_the_top_eV": -0.19, "rev-vdW-DF2_prefactor_over_the_top_at_300_°C_per_s": "5.3e+11", "log10_rate_constant_per_s": {"rev-vdW-DF2": [-9.2, -5.5, -2.9], "r²SCAN+rVV10": [-10.8, -6.9, -4.1], "optB88-vdW": [-10.8, -6.9, -4.1], "RPBE": [-12.5, -8.3, -5.3], "range": [3.3, 2.8, 2.4], "range_without_RPBE": [1.6, 1.4, 1.2]}}, "backward": {"rev-vdW-DF2_zero_point_change_to_the_top_eV": -0.09, "rev-vdW-DF2_prefactor_over_the_top_at_300_°C_per_s": "1.3e+12", "log10_rate_constant_per_s": {"rev-vdW-DF2": [-10.0, -6.1, -3.4], "r²SCAN+rVV10": [-11.1, -7.0, -4.2], "optB88-vdW": [-12.1, -7.9, -4.9], "RPBE": [-11.9, -7.7, -4.7], "range": [2.1, 1.8, 1.5], "range_without_RPBE": [2.1, 1.8, 1.5]}}}, "in_rev-vdW-DF2": {"apart": {"Ru(C2H5)F4*": "Ru to 4 Al; F to 1 Al (×4)", "Ru(C2H4)F4*": "Ru to 4 Al; F to 1 Al (×4)", "H*": "H to 1 Al"}, "along_the_path": {"before": {"eV_against_the_top_on_the_structures_mesh": -1.48, "parting_C5–H8_Å": 1.11, "bonded": "Ru to 4 Al and 1 Ru; C to 1 Al; F to 1 Al (×3)"}, "top": {"eV_against_the_top_on_the_structures_mesh": 0.0, "parting_C5–H8_Å": 1.55, "bonded": "Ru to 4 Al and 1 Ru; C to 1 Al (×2); H to 1 Al and 1 Ru; F to 1 Al (×3)"}, "after": {"eV_against_the_top_on_the_structures_mesh": -0.91, "parting_C5–H8_Å": 2.4, "bonded": "Ru to 4 Al and 1 Ru; C to 1 Al (×2); H to 1 Ru; F to 1 Al (×3)"}}, "at_the_top": {"bonds_to_the_slab_Å": {"Ru1–Al(s)": [2.47, 2.66, 2.79, 2.96], "Ru1–Ru(s)": [3.1], "C2–Al(s)": [2.27], "C5–Al(s)": [2.3], "H8–Al(s)": [1.79], "H8–Ru(s)": [2.01], "F9–Al(s)": [1.78], "F10–Al(s)": [1.74], "F12–Al(s)": [1.78]}, "own_bonds_Å": {"Ru1–C2": 2.18, "C2–C5": 1.53, "Ru1–F9": 2.13, "Ru1–F10": 2.28, "Ru1–F11": 1.94, "Ru1–F12": 2.11}, "bader_charge_e": -3.48, "bader_charges_e": {"Ru1": 0.5, "C2": -0.39, "C5": -0.42, "F9": -0.82, "F10": -0.86, "F11": -0.61, "F12": -0.81}, "work_function_eV": {"clean": 3.36, "with_it": 5.21}, "d_band_centre_of_the_bonded_atoms_when_clean_eV": -1.24, "largest_move_of_a_slab_atom_Å": 0.18, "wavenumbers_cm-1": "1367i 74 91 121 144 154 166 175 178 204 244 256 311 337 349 361 434 464 465 502 526 580 624 812 946 954 1001 1089 1194 1334 1364 1431 2794 2855 2940 2978", "structure_Å": "Ru1 0.00 0.00 1.84; C2 -0.65 2.03 2.32; H3 -0.46 1.80 3.39; H4 0.04 2.88 2.10; C5 -2.10 2.46 2.12; H6 -2.80 1.77 2.60; H7 -2.28 3.47 2.55; H8 -2.37 1.81 0.74; F9 2.10 0.34 1.92; F10 0.57 -2.21 1.92; F11 0.04 -0.15 3.78; F12 -2.02 -0.61 1.93; Ru(s) 0.17 -0.32 -1.23; Al(s) -0.18 1.76 0.12; Al(s) 2.22 0.14 0.16; Al(s) -1.92 -0.74 0.16; Al(s) 0.59 -2.37 0.18; Al(s) -2.69 3.46 0.14; Ru(s) -2.32 1.35 -1.22"}}, "run_times": ["a search for a fragment's poses with the learned potential PET-MAD (96 atoms): 695 s on 16 vCPUs (AMD EPYC).", "a search for a step's saddles with the learned potential PET-MAD (96 atoms): 1,233 s on 16 vCPUs (AMD EPYC).", "rev-vdW-DF2 search for a saddle and its ends in our DFT code, with the learned potential PET-MAD choosing the steps, 2 runs (96 atoms): 639 to 1,054 s each on 16 vCPUs (AMD EPYC, Intel Xeon).", "rev-vdW-DF2 relaxation of a slab in our DFT code (84 atoms): 28 s on 16 vCPUs (AMD EPYC).", "rev-vdW-DF2 single point on a slab in our DFT code, with a search for lower electronic states, 3 runs (84 to 96 atoms): 16 to 306 s each on 16 vCPUs (AMD EPYC).", "r²SCAN+rVV10 single point on a slab in our DFT code, with a search for lower electronic states, 2 runs (84 to 96 atoms): 105 to 805 s each on 16 vCPUs (AMD EPYC, Intel Xeon).", "optB88-vdW single point on a slab in our DFT code, with a search for lower electronic states, 2 runs (84 to 96 atoms): 30 to 57 s each on 16 vCPUs (AMD EPYC).", "RPBE single point on a slab in our DFT code, with a search for lower electronic states, 2 runs (84 to 96 atoms): 25 to 41 s each on 16 vCPUs (AMD EPYC).", "searches for saddles and their ends with a learned potential, and not DFT (96 atoms): 34 s on one shared H100.", "rev-vdW-DF2 force constants of an adsorbate by finite differences in our DFT code, 2 runs (96 atoms): 454 to 1,667 s each on 16 vCPUs (AMD EPYC, Intel Xeon)."]}